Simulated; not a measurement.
{"material": "amorphous SiO₂/largely crystalline HfO₂ with an oxide layer of 75% Li and 25% Pb", "family": "dipole layers between amorphous silica and largely crystalline hafnia", "design": {"dopant": "Li", "codopant": "Pb", "share": 25}, "added_cations_1e14_per_cm2": {"Li": 5.44, "Pb": 1.81}, "method": "Learned potentials made this structure. NEP89 quenched the two films, and PET-MAD relaxed them, and then, with every mass set to 25 u, melted the middle of the stack at 5000 K, held it at 3200 K for 4.5 ps, cooled it to 1400 K in 9 ps and then to 100 K, and relaxed it. r²SCAN at 500 eV (PAW, Γ point, dipole correction) then relaxed it for up to 12 steps, towards 0.12 eV/Å. Atoms tagged 0 stayed where the potentials put them, and those tagged 2 moved as one body. The undoped stacks' and crystalline oxides' values were calculated beforehand in the DFT code, with the same PAW files. A threshold shift is the vacuum step of a blank, which is the same stack with a layer of HfO₂, less this stack's.", "check_against_measurements": "This method missed its check: for six elements, differences between mean shifts were 0.32 V off, where 0.25 was allowed and predicting no change gives 0.44. That supports a large change's direction, and not its size. The other quantities are unchecked. No measured shift was compared for Li. No measured shift was compared for Pb.", "limits": "There is no silicon channel, gate metal or fixed charge, and the layer was put at the interface by hand. The potentials have no explicit long-range electrostatics. PET-MAD's energies favour large dipoles more than r²SCAN's do, so it probably exaggerates differences between layers. The slab's free faces can set its gap. The melt's height is fixed by an assumed volume for each oxide, which the added thickness mostly repeats.", "note": "This is one small glass. Its step scatters from glass to glass by 0.6 to 1.2 V, depending on the layer, so only the mean of many is a prediction. A state's shares are as the DFT code divides it among the atoms, and another division would give other shares.", "zero_of_the_shifts": "The blank only adds HfO₂ to HfO₂, which should shift nothing, yet its vacuum step lies 0.26 ± 0.05 V from that of the stack with no layer, for an unknown cause. So the zero of these shifts is unsure by about that much, and those from the blank were mostly more negative than the measured ones.", "threshold_shift_of_all_cells_V": {"mean": -0.996, "standard_error": 0.079, "cells": 126, "mean_from_the_stack_with_no_layer": -0.726}, "r2SCAN": {"vacuum_step_hafnia_less_silica_eV": -2.008, "slab_gap_eV": 3.044, "highest_filled_state_shares": {"Si": 0.04, "O": 0.92, "Hf": 0.0, "Pb": 0.0, "Li": 0.03}, "lowest_empty_state_shares": {"Si": 0.0, "O": 0.4, "Hf": 0.59, "Pb": 0.01, "Li": 0.0}, "threshold_shift_V": -0.075, "largest_force_left_eV_per_angstrom": 0.106, "dopants": {"Li": {"effective_coordination_number": 3.0, "oxygen_bond_angstrom": 1.932, "share_of_its_oxygens_on_Si": 0.79, "share_of_its_oxygens_on_Hf": 0.36}, "Pb": {"effective_coordination_number": 2.69, "oxygen_bond_angstrom": 2.282, "share_of_its_oxygens_on_Si": 1.0, "share_of_its_oxygens_on_Hf": 0.14}}, "Si_O_Si_bridges": 40, "oxygens_on_one_Si": 16, "O_O_bonds": 0}, "structure_from_the_learned_potentials": {"cell_angstrom": [10.5, 10.5, 28.0], "elements": "Si Si Si O O Si O Si O O O O O Si O Si O Si O O O Si O O Si O O O O O Si Si Si O Si Si O Si O O O O Si O Si O O O O O Si Si O O O Si Si O O O Si O O Si O O O O O O O O Hf O O O Hf O O O O O O O O O O O Hf Hf O O O O Hf O Hf Hf Hf Hf Hf O O O O Hf O Hf O Hf Hf O O O O Hf O O Hf O Hf Hf Hf O O Hf Hf O Hf Hf O O O O Hf O O O O O O O O O O O Pb O O Li Li Li Li Li Li Pb O", "tags": "1000001001111010101000100000111111001100000110100011111111101111011010001222122122122221111112211121212112121222112111222112211122122121112212211111111111111", "positions_angstrom": [[4.495, 5.958, 14.525], [4.351, 6.326, 8.922], [2.448, 8.462, 8.073], [2.838, 4.144, 6.233], [7.627, 9.33, 5.376], [5.653, 1.527, 7.823], [5.114, 0.76, 9.16], [7.677, 0.293, 6.07], [6.146, 0.677, 6.503], [7.607, 2.891, 11.326], [7.322, 7.466, 12.307], [3.781, 6.346, 10.38], [3.994, 6.196, 13.05], [7.079, 5.138, 6.176], [8.675, 9.814, 12.08], [1.261, 4.443, 6.483], [1.925, 4.086, 10.552], [0.442, 7.311, 6.424], [3.223, 10.279, 11.053], [1.574, 8.473, 6.69], [0.241, 3.421, 5.682], [9.214, 2.897, 5.998], [6.309, 5.323, 11.029], [8.537, 1.519, 5.339], [8.112, 7.9, 6.006], [5.745, 7.101, 8.764], [7.882, 7.853, 7.627], [10.353, 6.924, 7.875], [9.839, 3.787, 10.196], [9.857, 2.899, 12.755], [0.088, 7.533, 9.375], [9.539, 10.13, 10.714], [7.592, 6.129, 11.395], [0.461, 6.171, 10.207], [7.291, 6.694, 8.616], [4.309, 4.074, 6.912], [3.029, 2.851, 17.143], [7.777, 8.842, 13.082], [3.362, 9.729, 8.421], [4.557, 2.524, 7.224], [8.149, 4.062, 5.614], [8.451, 0.153, 7.488], [8.473, 1.536, 8.356], [9.601, 8.701, 9.939], [3.579, 0.356, 9.543], [7.405, 5.312, 7.768], [1.463, 8.393, 9.346], [3.285, 7.091, 7.988], [7.002, 2.208, 8.426], [9.685, 7.836, 5.571], [1.199, 10.262, 14.924], [8.997, 3.644, 11.631], [8.203, 6.617, 9.932], [4.407, 3.194, 11.152], [6.297, 2.352, 14.454], [6.515, 3.687, 15.308], [1.915, 0.347, 11.911], [8.954, 0.866, 9.799], [2.206, 1.964, 12.075], [4.376, 4.826, 8.346], [2.902, 2.824, 10.795], [3.535, 5.071, 15.457], [2.75, 1.761, 9.53], [0.64, 4.61, 9.694], [0.984, 4.418, 8.103], [0.541, 0.078, 11.133], [1.829, 10.248, 13.396], [9.368, 2.627, 7.596], [8.466, 8.23, 14.459], [7.318, 6.586, 5.441], [1.026, 5.926, 5.846], [5.529, 4.662, 5.986], [1.254, 9.987, 18.65], [3.909, 6.475, 20.838], [6.396, 1.229, 22.597], [3.909, 9.974, 20.84], [6.518, 3.069, 18.568], [6.439, 6.475, 20.641], [1.192, 6.471, 20.662], [5.133, 4.492, 19.072], [6.395, 4.726, 22.595], [3.597, 1.221, 22.658], [5.286, 1.276, 18.829], [8.836, 8.223, 22.661], [1.151, 4.722, 22.618], [6.396, 8.232, 22.591], [9.166, 2.968, 20.846], [8.073, 3.846, 15.806], [6.778, 10.103, 18.257], [4.364, 8.081, 17.064], [4.739, 7.514, 15.114], [10.42, 4.746, 18.96], [2.405, 4.676, 18.761], [6.438, 9.982, 20.637], [2.448, 6.472, 22.241], [5.333, 10.05, 16.784], [1.222, 6.383, 18.528], [9.24, 4.862, 17.154], [10.283, 1.22, 21.141], [9.459, 1.161, 16.983], [7.689, 9.973, 22.225], [3.012, 9.421, 17.894], [1.193, 9.973, 20.66], [0.417, 8.168, 19.082], [2.451, 1.182, 18.854], [2.448, 2.971, 22.241], [8.089, 6.577, 16.674], [10.28, 4.72, 21.143], [10.326, 9.912, 17.29], [7.689, 6.473, 22.228], [2.448, 9.972, 22.242], [9.165, 9.971, 20.844], [7.992, 8.46, 18.347], [10.467, 1.282, 18.912], [6.44, 2.971, 20.638], [1.391, 2.945, 18.505], [2.928, 6.769, 17.543], [6.447, 9.631, 13.51], [7.688, 2.969, 22.227], [3.596, 8.222, 22.657], [5.027, 4.725, 21.122], [3.922, 4.776, 17.397], [6.94, 6.72, 18.494], [1.193, 2.966, 20.659], [3.911, 2.974, 20.842], [9.308, 8.35, 16.288], [3.714, 0.895, 17.321], [5.658, 3.476, 16.737], [5.026, 8.226, 21.119], [5.028, 1.224, 21.121], [0.54, 8.825, 15.216], [1.152, 8.224, 22.618], [8.835, 4.719, 22.659], [0.037, 6.441, 16.887], [10.282, 8.222, 21.143], [7.764, 4.741, 18.542], [5.468, 8.333, 18.859], [6.003, 5.132, 14.63], [1.152, 1.224, 22.618], [8.838, 1.219, 22.66], [10.439, 3.074, 16.967], [9.166, 6.472, 20.849], [3.595, 4.724, 22.656], [2.456, 0.329, 15.824], [8.725, 5.208, 12.125], [8.022, 10.199, 16.439], [0.912, 2.982, 14.169], [0.055, 0.975, 15.101], [5.444, 6.328, 17.289], [6.212, 3.7, 10.239], [7.308, 6.578, 14.905], [5.03, 8.245, 13.288], [4.637, 5.202, 11.572], [6.549, 0.005, 15.178], [2.671, 6.465, 11.699], [6.078, 1.611, 12.321], [7.812, 1.503, 18.203]]}, "structure_after_r2SCAN": {"cell_angstrom": [10.5, 10.5, 28.0], "elements": "Si Si Si O O Si O Si O O O O O Si O Si O Si O O O Si O O Si O O O O O Si Si Si O Si Si O Si O O O O Si O Si O O O O O Si Si O O O Si Si O O O Si O O Si O O O O O O O O Hf O O O Hf O O O O O O O O O O O Hf Hf O O O O Hf O Hf Hf Hf Hf Hf O O O O Hf O Hf O Hf Hf O O O O Hf O O Hf O Hf Hf Hf O O Hf Hf O Hf Hf O O O O Hf O O O O O O O O O O O Pb O O Li Li Li Li Li Li Pb O", "tags": "1000001001111010101000100000111111001100000110100011111111101111011010001222122122122221111112211121212112121222112111222112211122122121112212211111111111111", "positions_angstrom": [[4.702, 6.021, 14.392], [4.351, 6.326, 8.922], [2.448, 8.462, 8.073], [2.838, 4.144, 6.233], [7.627, 9.33, 5.376], [5.653, 1.527, 7.823], [5.133, 0.75, 9.158], [7.677, 0.293, 6.07], [6.146, 0.677, 6.503], [7.604, 2.916, 11.279], [7.318, 7.484, 12.291], [3.751, 6.344, 10.362], [4.188, 6.338, 12.938], [7.079, 5.138, 6.176], [8.708, 9.848, 12.018], [1.261, 4.443, 6.483], [1.912, 4.068, 10.543], [0.442, 7.311, 6.424], [3.282, 10.274, 11.026], [1.574, 8.473, 6.69], [0.241, 3.421, 5.682], [9.214, 2.897, 5.998], [6.308, 5.348, 10.97], [8.537, 1.519, 5.339], [8.112, 7.9, 6.006], [5.745, 7.101, 8.764], [7.882, 7.853, 7.627], [10.353, 6.924, 7.875], [9.825, 3.825, 10.182], [9.846, 2.918, 12.73], [0.094, 7.534, 9.369], [9.585, 10.149, 10.672], [7.586, 6.143, 11.37], [0.465, 6.181, 10.206], [7.291, 6.694, 8.616], [4.309, 4.074, 6.912], [3.198, 2.921, 16.962], [7.803, 8.894, 13.003], [3.362, 9.729, 8.421], [4.557, 2.524, 7.224], [8.149, 4.062, 5.614], [8.451, 0.153, 7.488], [8.473, 1.536, 8.356], [9.618, 8.723, 9.902], [3.596, 0.359, 9.518], [7.405, 5.312, 7.768], [1.473, 8.39, 9.35], [3.285, 7.091, 7.988], [7.002, 2.208, 8.426], [9.685, 7.836, 5.571], [1.286, 10.305, 14.837], [8.988, 3.668, 11.609], [8.219, 6.639, 9.925], [4.416, 3.2, 11.098], [6.407, 2.344, 14.314], [6.661, 3.684, 15.15], [1.975, 0.339, 11.869], [9.0, 0.896, 9.786], [2.236, 1.956, 12.035], [4.376, 4.826, 8.346], [2.911, 2.828, 10.751], [3.723, 5.12, 15.286], [2.753, 1.753, 9.498], [0.641, 4.624, 9.688], [0.984, 4.418, 8.103], [0.592, 0.062, 11.117], [1.973, 10.222, 13.346], [9.368, 2.627, 7.596], [8.553, 8.308, 14.343], [7.318, 6.586, 5.441], [1.026, 5.926, 5.846], [5.529, 4.662, 5.986], [1.431, 10.078, 18.427], [4.13, 6.561, 20.629], [6.618, 1.315, 22.388], [4.13, 10.061, 20.631], [6.729, 3.147, 18.366], [6.66, 6.562, 20.432], [1.413, 6.557, 20.453], [5.341, 4.572, 18.876], [6.617, 4.812, 22.386], [3.818, 1.307, 22.449], [5.475, 1.353, 18.648], [9.057, 8.309, 22.452], [1.372, 4.808, 22.409], [6.618, 8.318, 22.382], [9.387, 3.054, 20.637], [8.211, 3.786, 15.707], [6.949, 10.192, 18.039], [4.546, 8.162, 16.902], [4.957, 7.564, 14.99], [10.612, 4.82, 18.758], [2.585, 4.76, 18.573], [6.659, 10.068, 20.428], [2.669, 6.558, 22.032], [5.48, 10.142, 16.595], [1.406, 6.468, 18.312], [9.431, 4.904, 16.971], [10.505, 1.306, 20.932], [9.595, 1.254, 16.792], [7.91, 10.059, 22.016], [3.212, 9.489, 17.76], [1.414, 10.059, 20.451], [0.614, 8.253, 18.87], [2.642, 1.264, 18.7], [2.669, 3.057, 22.032], [8.248, 6.587, 16.469], [10.502, 4.806, 20.934], [10.405, 10.004, 17.158], [7.91, 6.559, 22.019], [2.669, 10.058, 22.033], [9.387, 10.057, 20.635], [8.169, 8.519, 18.086], [10.669, 1.387, 18.711], [6.662, 3.057, 20.429], [1.582, 3.018, 18.303], [3.104, 6.844, 17.334], [6.479, 9.695, 13.406], [7.91, 3.055, 22.018], [3.817, 8.308, 22.448], [5.248, 4.811, 20.913], [4.096, 4.843, 17.222], [7.126, 6.765, 18.284], [1.414, 3.052, 20.45], [4.133, 3.06, 20.633], [9.42, 8.412, 16.153], [3.889, 0.981, 17.175], [5.792, 3.504, 16.57], [5.248, 8.312, 20.91], [5.25, 1.311, 20.912], [0.659, 8.854, 15.129], [1.373, 8.31, 22.409], [9.056, 4.805, 22.45], [0.201, 6.492, 16.7], [10.503, 8.309, 20.934], [7.969, 4.802, 18.375], [5.679, 8.412, 18.665], [6.19, 5.144, 14.474], [1.374, 1.31, 22.409], [9.06, 1.305, 22.451], [10.629, 3.145, 16.753], [9.387, 6.558, 20.64], [3.816, 4.81, 22.447], [2.478, 0.4, 15.796], [8.697, 5.223, 12.136], [8.137, 10.328, 16.251], [0.988, 3.046, 14.032], [0.136, 1.008, 14.912], [5.613, 6.388, 17.129], [6.226, 3.73, 10.161], [7.551, 6.574, 14.641], [5.143, 8.242, 13.12], [4.625, 5.203, 11.506], [6.654, 0.216, 14.996], [2.758, 6.693, 11.728], [6.088, 1.592, 12.183], [7.999, 1.571, 18.078]]}, "run_times": ["melt and quench of 2 cells with the learned potential PET-MAD, 64 runs (157 atoms): 3,296 to 5,521 s each on 4 vCPUs (AMD EPYC, Intel Xeon).", "r²SCAN relaxation, 126 runs (157 atoms): 100 to 691 s each on 16 vCPUs (AMD EPYC, Intel Xeon).", "HSE06 single point, 4 runs (157 atoms): 333 to 671 s each on 16 vCPUs (AMD EPYC, Intel Xeon)."]}